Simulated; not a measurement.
{"formula": "Cd2Sn2Sb3P", "space_group": "C2", "property": "phonon spectrum", "method": {"name": "harmonic phonons by finite displacements in r²SCAN+rVV10", "program": "The DFT code for the forces and phonopy 4.13 for the dynamical matrices, with our own scripts for the force constants, their interpolation and the sums", "known_error": "In our tests on crystals that r²SCAN makes metals without moments, the entropy at 298 K was typically 2% from the measured one and at worst 13% too low (13 crystals), the highest optical frequency at Γ, without any longitudinal shift, typically 4% and at worst 14% (14), and the zone's boundary wasn't tested. Those tests had phonopy's usual interpolation, and not this one, which hasn't been tested against measurement. It's least sure for the softest sound waves, which it can make too stiff or too soft, and so for the displacements, above all in layers, chains or molecules."}, "notes": ["The force constants are from frozen waves at 6 distinct wavevectors, on a superlattice that is at least 12 Å across.", "The electrons are smeared by 0.15 eV, which weakens any anomaly that comes from the Fermi surface.", "The sums over the modes are given whether or not the crystal survives to each temperature, and leave out anharmonicity, thermal expansion and the electrons' part.", "The k-points can move a metal's low modes far: in our tests a denser mesh raised one by half in one metal, and made a large imaginary one real in another.", "An instability that the Fermi surface causes between the calculated wavevectors could be missed, as could a weak one to a uniform strain.", "The Debye temperature is that of a Debye spectrum with the same mean frequency, and can lie far from the usual one, which rests on the sound waves.", "Wavevectors q are in the reciprocal axes of the conventional cell.", "The values leave out spin–orbit coupling."], "caution": "Some of these results are doubtful; see the notes after them.", "values": {"has_imaginary_modes": false, "highest_frequency_cm-1": 315, "optical_frequencies_at_gamma_cm-1": [36, 37, 56, 58, 63, 66, 123, 126, 144, 144, 152, 155, 160, 161, 177, 181, 184, 189, 279, 297, 309], "frequencies_at_zone_boundary_cm-1": {"q = (1/2, 1/2, 1/2)": [30, 32, 34, 36, 39, 44, 60, 62, 106, 109, 125, 130, 147, 155, 159, 160, 167, 178, 181, 187, 188, 281, 298, 311], "q = (1, 0, 0)": [32, 34, 36, 39, 41, 44, 47, 50, 86, 95, 133, 137, 149, 156, 159, 159, 171, 179, 184, 187, 190, 281, 298, 314], "q = (1, 0, 1/2)": [34, 40, 43, 50, 52, 57, 63, 65, 89, 98, 117, 126, 142, 147, 154, 161, 169, 176, 179, 189, 192, 280, 300, 315], "q = (1/2, 1/2, 0)": [37, 39, 45, 48, 50, 57, 61, 68, 90, 97, 117, 124, 141, 150, 159, 160, 169, 177, 178, 188, 190, 281, 302, 312], "q = (0, 0, 1/2)": [37, 39, 42, 48, 53, 55, 65, 68, 90, 95, 117, 122, 148, 153, 154, 163, 164, 177, 179, 187, 190, 283, 300, 312]}, "dispersion_cm-1": {"(ζ, 0, 0)": {"ζ = 0": [0, 0, 0, 36, 37, 56, 58, 63, 66, 123, 126, 144, 144, 152, 155, 160, 161, 177, 181, 184, 189, 279, 297, 309], "ζ = 1/4*": [13, 13, 23, 37, 37, 54, 56, 61, 64, 125, 128, 140, 145, 149, 156, 160, 164, 177, 181, 185, 189, 279, 297, 310], "ζ = 1/2*": [24, 24, 36, 37, 45, 49, 52, 55, 59, 124, 130, 134, 147, 152, 157, 160, 168, 178, 182, 185, 189, 280, 298, 312], "ζ = 3/4*": [32, 32, 35, 38, 43, 46, 50, 51, 71, 110, 132, 136, 148, 155, 158, 159, 170, 178, 184, 186, 189, 281, 298, 313], "ζ = 1": [32, 34, 36, 39, 41, 44, 47, 50, 86, 95, 133, 137, 149, 156, 159, 159, 171, 179, 184, 187, 190, 281, 298, 314]}, "(0, ζ, 0)": {"ζ = 0": [0, 0, 0, 36, 37, 56, 58, 63, 66, 123, 126, 144, 144, 152, 155, 160, 161, 177, 181, 184, 189, 279, 297, 309], "ζ = 1/4*": [24, 26, 40, 41, 44, 52, 58, 65, 68, 119, 120, 138, 142, 152, 156, 159, 163, 177, 179, 186, 190, 280, 299, 310], "ζ = 1/2*": [36, 40, 41, 44, 53, 59, 63, 64, 87, 106, 110, 128, 139, 152, 158, 161, 169, 176, 177, 188, 191, 281, 302, 312], "ζ = 3/4*": [36, 39, 41, 43, 47, 49, 54, 55, 91, 99, 121, 130, 144, 154, 159, 161, 173, 177, 180, 188, 190, 281, 300, 313], "ζ = 1": [32, 34, 36, 39, 41, 44, 47, 50, 86, 95, 133, 137, 149, 156, 159, 159, 171, 179, 184, 187, 190, 281, 298, 314]}, "(0, 0, ζ)": {"ζ = 0": [0, 0, 0, 36, 37, 56, 58, 63, 66, 123, 126, 144, 144, 152, 155, 160, 161, 177, 181, 184, 189, 279, 297, 309], "ζ = 1/8*": [13, 15, 26, 37, 40, 53, 58, 63, 68, 123, 124, 141, 145, 152, 155, 158, 162, 177, 181, 185, 189, 279, 297, 309], "ζ = 1/4*": [25, 28, 39, 43, 49, 52, 57, 62, 69, 118, 122, 133, 146, 154, 156, 158, 164, 177, 180, 186, 190, 281, 298, 310], "ζ = 3/8*": [33, 37, 40, 47, 52, 56, 64, 68, 74, 107, 119, 125, 147, 154, 154, 162, 164, 177, 179, 187, 190, 282, 299, 312], "ζ = 1/2": [37, 39, 42, 48, 53, 55, 65, 68, 90, 95, 117, 122, 148, 153, 154, 163, 164, 177, 179, 187, 190, 283, 300, 312]}}, "density_of_states": {"bin_width_cm-1": 20, "percent_of_modes": [0, 12, 17, 6, 2, 6, 7, 13, 14, 10, 0, 0, 0, 0, 7, 5]}, "mean_frequency_cm-1": 134, "mean_frequency_by_element_cm-1": {"Cd": 96, "Sn": 126, "Sb": 120, "P": 270}, "debye_temperature_of_the_mean_frequency_K": 257, "widest_gap_cm-1": 87, "branch_groups": [{"branches": 21, "range_cm-1": [0, 192], "kinetic_energy_percent": {"Sb": 43, "Cd": 28, "Sn": 27}}, {"branches": 1, "range_cm-1": [279, 283], "kinetic_energy_percent": {"P": 88, "Cd": 11}}, {"branches": 1, "range_cm-1": [297, 302], "kinetic_energy_percent": {"P": 87}}, {"branches": 1, "range_cm-1": [309, 315], "kinetic_energy_percent": {"P": 87, "Sn": 13}}], "zero_point_energy_meV_per_atom": 24.9, "vibrational_free_energy_meV_per_atom": {"50 K": 23, "100 K": 16, "200 K": -11, "298 K": -49, "600 K": -209, "1000 K": -482}, "vibrational_entropy_J_per_K_mol_atoms": {"50 K": 8.2, "100 K": 18.3, "200 K": 32.6, "298 K": 41.9, "600 K": 58.9, "1000 K": 71.5}, "isochoric_heat_capacity_J_per_K_mol_atoms": {"50 K": 10.9, "100 K": 18.0, "200 K": 22.6, "298 K": 23.8, "600 K": 24.7, "1000 K": 24.8}, "isochoric_specific_heat_at_298_K_J_per_g_K": 0.222, "mean_on_site_force_constant_N_per_m": {"Cd": 82, "Sn": 144, "Sb": 126, "P": 143}, "rms_displacement_along_one_axis_at_298_K_Å": {"Cd": 0.143, "Sn": 0.115, "Sb": 0.119, "P": 0.114}, "rms_displacement_along_one_axis_at_0_K_Å": {"Cd": 0.048, "Sn": 0.041, "Sb": 0.041, "P": 0.052}, "rms_displacement_by_axis_at_298_K_Å": {"Cd": {"a": 0.148, "b": 0.142, "c": 0.144}, "Sn": {"a": 0.111, "b": 0.116, "c": 0.118}, "Sb": {"a": 0.124, "b": 0.118, "c": 0.118}, "P": {"a": 0.109, "b": 0.114, "c": 0.115}}}, "structure": {"cell": {"a": 13.976, "b": 6.402, "c": 6.34, "beta": 116.14}, "sites": [["Cd", "4c", 0.1145, 0, 0.841], ["Sn", "4c", 0.121, 0.4638, 0.3845], ["Sb", "2a", 0, 0.7268, 0], ["Sb", "4c", 0.2497, 0.7253, 0.758], ["P", "2b", 0, 0.2407, 0.5]], "relaxed_in": "r²SCAN+rVV10", "starting_structure": "a calculated one from the Open Quantum Materials Database"}, "ground_state": {"method": "r²SCAN+rVV10", "program": "dft", "energy_above_hull_meV_per_atom": 17, "magnetic_order": "none"}, "notes_on_the_results": {"notes": ["For the interpolation, each force constant is shared among its pair's periodic images, with weights that fall as the seventh power of their distance, and the shares are then adjusted to meet Born and Huang's conditions of rotational invariance and zero stress. That leaves the modes at the superlattice's own wavevectors as they were calculated.", "The zone's boundary is listed only where a wave doubles the cell. The softest mode there has 44% of its kinetic energy on Cd, 42% on Sb and 13% on Sn. Cd moves furthest.", "It's calculated as a metal, without LO–TO splitting, so if the real crystal has a gap, the top of each band of modes may be too low.", "The dispersion's lines are in the reciprocal axes of the conventional cell, and run from Γ up to the wave that doubles the primitive cell. A point with * is interpolated, which is least sure for the lowest branches, and can make a real mode imaginary, or an imaginary one real.", "The remaining notes are on the crystal's structure and ground state.", "In r²SCAN+rVV10, a gap as narrow as this crystal's is often half the real one, or less."]}, "run_times": {"this_property": ["r²SCAN+rVV10 single point, 114 runs: from 23 s (8 atoms, 384 k-points) to 99 s (16 atoms, 192 k-points) on 16 vCPUs (AMD EPYC), summing to 1.7 h.", "phonopy, phonon spectrum and thermal properties from given force constants (8 atoms): 3 s on 4 vCPUs (AMD EPYC).", "phonopy, phonon spectrum and thermal properties from given force constants (8 atoms): 2 s on 1 vCPU (Intel Xeon).", "phonopy, phonon density of states from given force constants (8 atoms): 1 s on 1 vCPU (Intel Xeon).", "phonopy, phonon dispersion from given force constants (8 atoms): 1 s on 1 vCPU (Intel Xeon).", "Together these used 28 vCPU-hours."]}}